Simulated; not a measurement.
{"fragment": "AlH3(N(CH3)3)", "formula": "AlC3H12N", "covered_by": "F*, 21 in the cell, or 15.0 a nm²", "face": "Al₃Ti(110)", "about": "Part of a network of reactions for the thermal atomic layer deposition of Al3Ti on itself. The slab was cut from the crystal at rev-vdW-DF2's lattice (a = 3.833, c = 8.610 Å), and is 8.1 Å thick, with its lowest 57% of atoms held and Al outermost. In rev-vdW-DF2 it had the lowest surface energy of 23 endings of 9 low-index faces that aren't polar, each in its smallest cell, at chemical potentials midway between those of the film's equilibria with its two neighbouring solids. In rev-vdW-DF2's tests of this slab with Cl, CO and an adatom, a finer k-mesh than the energies' moved an energy of adsorption by up to 0.03 eV (1.9%), a wider cell (where the site was the same) by 0.007 eV (0.5%), and more held layers by 0.07 eV (4.5%), where the percentages are of those energies' mean size.", "method": "Plane-wave PAW DFT in our DFT code. rev-vdW-DF2 made the structures and vibrations, from starts that learned potentials proposed, and r²SCAN+rVV10, optB88-vdW and RPBE are single points on those structures. optB88-vdW is close kin to rev-vdW-DF2, so their agreement shows little. RPBE has no dispersion, so it binds large fragments too weakly, to the slab and to each other. A star marks what is adsorbed. Energies are electronic, with no zero-point energy unless they say so. PET-MAD ran with D3 dispersion. The slab is Al66Ti18, with its lowest 48 atoms held, in a cell of 1.40 nm² by 27.5 Å, with a dipole correction. Its k-mesh is 2×2 shifted for structures and 3×3 shifted for energies, which are extrapolated from a Gaussian smearing of 0.2 eV. Each energy had a search for lower electronic states. rev-vdW-DF2's also tested for a magnet, and the other methods have spin only where it found one. In a bond or a structure the slab's atoms are marked (s) and the layer's (l), and z is from the slab's highest atom under the layer alone. Atoms count as bonded within 1.22 times the sum of their covalent radii plus 0.1 Å, and hollows of different stacking aren't told apart. Wavenumbers are with the slab held still, so by the reduced mass the stretch of a bond to one of its atoms is too low, by up to about half where that atom is much the lighter. The layer is held still too, so the stretch of a heavy atom's bond to one of its light atoms can be several times too low. The layer's copies are spectators, and whatever the equation names is added to them. Every structure has that same count, which stay whole on the slab but are arranged anew, and its energy is taken against the layer alone, as its own search arranged it, which needn't be the lowest way. What is added can squeeze the spectators into the rest of a small cell, which can cost more than on a wide face at this coverage. Only a metal atom that is added, bare or in a complex, may bond to spectators, and not if one of its ligands is their like. Any other bond to one counts as another species, and so as another step. Whether such a layer would form, or last at a process's temperature, isn't tested here.", "the_layer_alone_in_rev-vdW-DF2": {"copies_by_their_bonds": {"F to 2 Al": 16, "F to 1 Al and 1 Ti": 4, "F to 2 Al and 1 Ti": 1}, "it_rebuilds_the_face": "It moves atoms of the slab by up to about 1.3 Å."}, "known_errors": ["Against 9 binding energies of H, O and small molecules on Ru, Rh and Ir, derived from measurements, the mean absolute error was 0.33 eV (29% of the mean size) in rev-vdW-DF2, 0.49 (43%) in r²SCAN+rVV10, 0.33 (29%) in optB88-vdW and 0.29 (25%) in RPBE. In rev-vdW-DF2, all of them were too strong. RPBE's error is mostly that of NH₃ and two alkanes, which it binds too weakly or not at all. In rev-vdW-DF2, 7 differences between them of over 0.2 eV (0.61 on average) were 25% off, and 100% had the right sign. So rev-vdW-DF2 missed our pass mark (0.2 eV and 25%, with differences under 50% off and 85% right in sign). Trends between faces are barely tested. No measured case had a halogen, a precursor or a large ligand, or was on Mo or a compound.", "In all 26 whole reactions that were checked against tabulated enthalpies (of metal halides, carbonyls and RuO₄), all four methods put the way from the gaseous precursor to the film too far uphill, by a mean 1.6 to 1.9 eV a molecule (47% to 57% of the mean size). Their spread doesn't show this error, and how it's shared among the steps is unknown.", "That check is of clean faces. Among spectators only two values were checked, water's binding among O on Ru and CO's barrier to burning among O on Rh (with 0.44 of a layer, against the measured 0.5), and the mean absolute error was 0.18 eV (20% of the mean size) in rev-vdW-DF2, 0.33 (37%) in r²SCAN+rVV10, 0.18 (21%) in optB88-vdW and 0.27 (30%) in RPBE. These are too few for a pass.", "A lower arrangement may exist. A fragment that is no step's reactant has seldom had such a start.", "Of 161 random states and tops on covered faces, a search twice as long from another seed found one lower by over 0.1 eV for 29 (18%), by 1.12 eV at most, and only a higher one for 25. It found one for 1 of the 2 that had none.", "In 14 random cases with no spin in the narrower cells, VASP's r²SCAN+rVV10 gave the saddles' heights over their two ends within 0.008 eV of this program's on average (1.0% of their mean size), and 0.04 eV at worst."], "search": "The learned potential PET-MAD relaxed 112 starts, and then 144 changes to the lowest. The starts brought the free molecule down onto the layer or into a hole in it, or took its poses from the clean face, so a lower form may lie behind a barrier. One more lay on top of the layer, with its bonds held until DFT took over. Some were set aside, as one of the slab's atoms left its site (19 starts); it broke up (11 starts); a spectator rose out of contact with the slab (1 start). Another learned potential relaxed the lowest again. DFT relaxed 7 of the proposed structures. The given state is from one that was taken from the path of a step.", "reaction": "AlH3(N(CH3)3)(g) → AlH3(N(CH3)3)*", "its_energy_eV": {"covered": {"rev-vdW-DF2": -0.81, "r²SCAN+rVV10": -0.76, "optB88-vdW": -1.07, "RPBE": -0.21, "range": "0.86 eV, 121% of their mean size (0.31 eV without RPBE)", "signs": "agree"}, "clean": {"rev-vdW-DF2": -1.46, "r²SCAN+rVV10": -1.67, "optB88-vdW": -1.39, "RPBE": -0.62}}, "rise_from_the_clean_face_eV": {"rev-vdW-DF2": 0.64, "r²SCAN+rVV10": 0.91, "optB88-vdW": 0.32, "RPBE": 0.41, "range": "0.59 eV, 104% of their mean size (0.59 eV without RPBE)", "signs": "agree"}, "in_rev-vdW-DF2": {"bonded": "H to 1 Al", "bonded_on_the_clean_face": "Al to 4 Al and 1 Ti; H to 1 Al (×3)", "bonds_to_the_slab_Å": {"H17–Al(s)": [1.7]}, "own_bonds_Å": {"Al1–N6": 2.01, "C2–N6": 1.49, "N6–C7": 1.49, "N6–C11": 1.49, "Al1–H15": 1.58, "Al1–H16": 1.59, "Al1–H17": 1.69}, "bader_charge_e": 0.12, "bader_charges_e": {"Al1": 2.25, "C2": 0.28, "N6": -1.15, "C7": 0.27, "C11": 0.28}, "work_function_eV": {"the_layer_alone": 4.74, "with_it": 3.03}, "wavenumbers_cm-1": "46 48 57 82 96 119 209 223 229 278 286 310 355 405 413 513 533 633 715 759 812 937 971 978 1037 1084 1088 1222 1226 1229 1395 1400 1430 1436 1439 1440 1457 1462 1467 1875 1913 1928 2943 2950 2953 3019 3029 3035 3045 3072 3079", "to_the_nearest_spectators_Å": ["H17–F(l) 2.32", "H10–F(l) 2.49", "H12–F(l) 2.63"], "structure_Å": "Al1 0.00 0.00 3.75; C2 2.27 -0.72 5.26; H3 1.85 -1.73 5.23; H4 1.81 -0.15 6.08; H5 3.36 -0.78 5.42; N6 2.00 -0.03 3.97; C7 2.63 -0.81 2.86; H8 3.72 -0.86 3.03; H9 2.21 -1.82 2.84; H10 2.45 -0.31 1.91; C11 2.57 1.34 4.00; H12 2.36 1.86 3.06; H13 2.10 1.90 4.83; H14 3.66 1.29 4.15; H15 -0.42 -1.48 3.38; H16 -0.55 0.88 4.95; H17 -0.06 1.01 2.39; Al(s) -0.35 1.08 0.72; F(l) 1.38 1.61 0.68; F(l) 3.96 1.26 0.70; F(l) 2.64 3.74 1.25"}, "notes": ["AlH3(N(CH3)3)* is bound differently on the clean face (Al to 4 Al and 1 Ti; H to 1 Al (×3)), so the two faces' values are of unlike states."], "doubts": ["Some of these results are doubtful; see the notes after them."], "notes_on_the_results": {"doubts": ["AlH3(N(CH3)3)*, with the layer, moves an atom of the slab by about 1.67 Å, so it doesn't simply lie on the face as that was cut.", "In rev-vdW-DF2 1 of 7 starts of AlH3(N(CH3)3)* didn't stay as they were. The lowest of those became AlH2(N(CH3)3)* + H*, 1.18 eV above the given state, which may be short-lived.", "On PET-MAD 13 of 112 starts of AlH3(N(CH3)3)* broke up, so it may split where it reaches the slab, as most of those starts put it in a ready hole in the layer. Its state is only the lowest that stayed whole."]}, "run_times": ["a search for a fragment's layers with the learned potential PET-MAD (114 atoms): 4,804 s on 16 vCPUs (AMD EPYC).", "anneals by molecular dynamics, and relaxations with a learned potential, and not DFT (105 atoms): 137 s on one shared H100.", "relaxations with a learned potential, and not DFT, 2 runs (105 to 122 atoms): 2 to 3 s each on one shared H100.", "rev-vdW-DF2 relaxation of a slab in our DFT code, 12 runs (105 to 122 atoms): 86 to 408 s each on 16 vCPUs (AMD EPYC, Intel Xeon).", "rev-vdW-DF2 single point on a slab in our DFT code, with a search for lower electronic states, 9 runs (105 to 122 atoms): 20 to 863 s each on 16 vCPUs (AMD EPYC, Intel Xeon).", "a search for a fragment's poses with the learned potential PET-MAD (101 atoms): 839 s on 16 vCPUs (AMD EPYC).", "a search for a fragment's poses among spectators with the learned potential PET-MAD (122 atoms): 2,592 s on 16 vCPUs (AMD EPYC).", "r²SCAN+rVV10 single point on a slab in our DFT code, with a search for lower electronic states, 5 runs (105 to 122 atoms): 124 to 445 s each on 16 vCPUs (AMD EPYC, Intel Xeon).", "optB88-vdW single point on a slab in our DFT code, with a search for lower electronic states, 5 runs (105 to 122 atoms): 43 to 143 s each on 16 vCPUs (AMD EPYC, Intel Xeon).", "RPBE single point on a slab in our DFT code, with a search for lower electronic states, 5 runs (105 to 122 atoms): 35 to 150 s each on 16 vCPUs (AMD EPYC, Intel Xeon).", "rev-vdW-DF2 force constants of an adsorbate by finite differences in our DFT code, 3 runs (122 atoms): 920 to 1,732 s each on 16 vCPUs (Intel Xeon).", "rev-vdW-DF2 relaxation with a molecule's height held in our DFT code, with the learned potential PET-MAD choosing the steps, 2 runs (122 atoms): 208 to 538 s each on 16 vCPUs (AMD EPYC, Intel Xeon)."]}